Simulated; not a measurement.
{"formula": "CdSnSbAs", "space_group": "I2_12_12_1", "property": "lattice thermal conductivity", "of": {"temperature_K": 300}, "method": {"name": "the phonons' Boltzmann equation with three-phonon, four-phonon and isotope scattering but none by electrons, and wave-like tunnelling between branches, on forces from r²SCAN+rVV10", "program": "The DFT code, phono3py 4.13 and FourPhonon 1.3, with our own scripts for the force constants", "known_error": "In our test of r²SCAN near 300 K on 44 crystals that are bonded in three dimensions, it lay typically 13% above single crystals' measured values and 50% above polycrystals', and one in ten was off by a factor of 2. None of those was a metal or a magnet, or held hydrogen."}, "notes": ["Sb and As are ordered here on sites with like surroundings, over which a real sample may mix them at random. The conductivity is the ordered model's. Scattering by disorder is left out, so the disordered alloy's may be several times lower, above all where it mixes unlike masses.", "The conductivity is a mean over directions, for the perfect lattice as it is at 0 K, whether or not that survives to this temperature.", "The force constants were fitted to the forces in 178 randomly displaced supercells, without the long-range forces of Born charges, which need a gap.", "The strongest bonds set the cubic forces' share, which says little of a loosely held atom.", "The carriers' medians are weighted by the heat that each mode carries, and that of the free path needn't be the product of the other two. These medians follow whichever modes still carry the heat, so more scattering can raise them.", "Branches are counted from the lowest at each wavevector.", "The phonons' mesh has 1,210 wavevectors, and a listed mode's share of the heat is that of all its equivalent wavevectors together. The modes nearest Γ also stand for the longer waves that the mesh misses, so their shares, and those of the lowest frequencies, depend on the mesh. The four-phonon rates are sampled at random, so the lifetime and share of a mode that is scattered mostly that way can be far off.", "Tunnelling between branches is in the conductivity, and is left out of the shares of the heat and of the medians.", "The heat capacity and the diffusivity too are the vibrations' alone.", "The supercells' electrons are smeared by 0.2 eV, which weakens any anomaly that comes from the Fermi surface.", "Wavevectors q are in the reciprocal axes of the conventional cell.", "The values leave out spin–orbit coupling."], "caution": "The crystal's structure or ground state is in some doubt; see the notes after the results.", "structure": {"cell": {"a": 6.282, "b": 6.355, "c": 12.459}, "sites": [["Cd", "4c", 0, 0.25, 0.1119], ["Sn", "4c", 0, 0.25, 0.619], ["Sb", "4a", 0.758, 0, 0.25], ["As", "4b", 0.25, 0.9909, 0]], "relaxed_in": "r²SCAN+rVV10", "starting_structure": "a calculated one from the Open Quantum Materials Database"}, "values": {"conductivity_W_per_m_K": 4.6, "conductivity_by_axis_W_per_m_K": {"a": 4.6, "b": 4.9, "c": 4.3}, "isotopically_pure_conductivity_W_per_m_K": 4.6, "conductivity_in_100_nm_grains_W_per_m_K": 2.2, "conductivity_by_axis_within_one_100_nm_grain_W_per_m_K": {"a": 2.2, "b": 2.4, "c": 1.9}, "frequency_below_which_heat_is_carried_in_100_nm_grains_cm-1": {"50%": 41, "90%": 100}, "percent_of_heat_by_the_lowest_three_branches_in_100_nm_grains": 48, "lattice_thermal_diffusivity_mm2_per_s": 3.6, "isochoric_heat_capacity_MJ_per_m3_K": 1.28, "heat_carriers": {"median_free_path_nm": 160, "median_speed_km_per_s": 1.9, "median_lifetime_ps": 85, "percent_of_heat_capacity_that_carries_half_the_heat": 0.56}, "frequency_below_which_heat_is_carried_cm-1": {"50%": 25, "90%": 77}, "percent_of_heat_by_frequency_cm-1": {"0 to 20": 41, "20 to 30": 22, "30 to 40": 11, "40 to 50": 6, "50 to 60": 7, "60 to 70": 3, "70 to 80": 2, "80 to 90": 2, "90 to 100": 2, "over 100": 5}, "percent_of_heat_by_branch": {"1": 28, "2": 28, "3": 16, "4": 2, "5": 4, "6": 4, "7 to 24": 18}, "modes_that_carry_the_most_heat": [{"branch": 3, "at": "q = (1/11, 0, 0)", "equivalent_wavevectors": 2, "frequency_cm-1": 17, "speed_km_per_s": 3.4, "lifetime_ps": 280, "percent_of_heat": 3.5}, {"branch": 3, "at": "q = (0, 0, 1/5)", "equivalent_wavevectors": 2, "frequency_cm-1": 18, "speed_km_per_s": 3.4, "lifetime_ps": 200, "percent_of_heat": 3.0}, {"branch": 3, "at": "q = (1/11, 1/11, 0)", "equivalent_wavevectors": 4, "frequency_cm-1": 26, "speed_km_per_s": 3.6, "lifetime_ps": 110, "percent_of_heat": 2.7}, {"branch": 3, "at": "q = (0, 1/11, 0)", "equivalent_wavevectors": 2, "frequency_cm-1": 17, "speed_km_per_s": 3.5, "lifetime_ps": 190, "percent_of_heat": 2.4}, {"branch": 2, "at": "q = (1/11, 1/11, 1/5)", "equivalent_wavevectors": 8, "frequency_cm-1": 15, "speed_km_per_s": 1.6, "lifetime_ps": 240, "percent_of_heat": 2.2}, {"branch": 2, "at": "q = (0, 1/11, 1/5)", "equivalent_wavevectors": 4, "frequency_cm-1": 16, "speed_km_per_s": 2.1, "lifetime_ps": 240, "percent_of_heat": 2.1}, {"branch": 1, "at": "q = (0, 0, 1/5)", "equivalent_wavevectors": 2, "frequency_cm-1": 12, "speed_km_per_s": 2.1, "lifetime_ps": 380, "percent_of_heat": 2.0}, {"branch": 2, "at": "q = (0, 1/11, 0)", "equivalent_wavevectors": 2, "frequency_cm-1": 11, "speed_km_per_s": 2.1, "lifetime_ps": 400, "percent_of_heat": 2.0}], "heat_capacity_weighted_anharmonic_linewidth_percent_of_frequency": 1.7, "cubic_forces_at_classical_thermal_displacements_percent_of_harmonic": 20, "four_phonon_percent_of_heat_carrying_phonons_scattering": 19, "tunnelling_percent_of_conductivity": 2}, "ground_state": {"method": "r²SCAN+rVV10", "program": "dft", "energy_above_hull_meV_per_atom": 21, "magnetic_order": "none"}, "notes_on_the_results": {"notes": ["In r²SCAN+rVV10 the crystal has no gap, or one of under 0.1 eV. Heat that electrons carry, which is most of a good metal's, is left out, and so is their scattering of phonons. In our test, InAs, InSb and black phosphorus, whose calculated gaps are under 0.1 eV, came within 13% of their measured conductivities. Cu, TiC and θ-TaN came within 15% of the lattice's part in published calculations that have that scattering, but W was 4 times as high. Al was about 2 to 3.5 times as high as published even without it. TiN, HfN, TaC and NbC, which were checked for their high values, were 4 to 9 times as high as published lattice parts.", "The conductivity would be 30% higher without four-phonon scattering, and 1% lower in the relaxation-time approximation.", "Our own correction for the longest sound waves, which phono3py's mesh samples poorly, gives 15% of the conductivity.", "The grains' walls are taken to scatter every phonon. The conductivity in grains includes 0.08 W/(m K) of tunnelling, which was calculated again with the walls' scattering added to the modes' widths. The values by axis within one grain include tunnelling.", "By the fitted force constants, the lowest optical mode at Γ is 35 cm⁻¹, with 53% of its kinetic energy on Cd, 19% on As, 17% on Sb and 10% on Sn; and the lowest mode of the waves that double the cell, at q = (1/2, 1/2, 0), is 31 cm⁻¹, with 40% of its kinetic energy on Cd, 39% on Sb and 15% on Sn. Under 40 cm⁻¹ the fit can be off by tens of cm⁻¹, and can hide a weak instability. A mode can be low because its atoms are heavy, so these shares needn't show which atom is held most loosely.", "A separate calculation of its harmonic spectrum, by frozen waves, found no imaginary mode at its own wavevectors.", "The remaining notes are on the crystal's structure and ground state.", "The ground state's bands, in r²SCAN+rVV10, touch or overlap only slightly, and that functional can close a real gap."]}, "run_times": {"this_property": ["Drawing of randomly displaced supercells: 1 s on 4 vCPUs (AMD EPYC).", "r²SCAN+rVV10 single point, 182 runs: from 12 s (24 atoms, 32 k-points) to 65 s (40 atoms, 60 k-points) on 16 vCPUs (AMD EPYC), summing to 84 min.", "phono3py and FourPhonon, phonon Boltzmann transport with three-phonon scattering and randomly sampled four-phonon processes, after a fit of force constants to given forces (8 atoms, 1,210 three-phonon q-points): 3.5 min on 16 vCPUs (Intel Xeon).", "Together these used 23 vCPU-hours."]}}